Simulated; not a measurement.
{"formula": "Tl3MoCl7", "space_group": "Cm", "property": "orbital make-up of the electronic states", "method": {"name": "r²SCAN+U+rVV10 (U = 2.7 eV on Mo), with Löwdin's projections of the states", "program": "our DFT code", "known_error": "In our tests on eleven compounds of Cr to Ni, VASP's U, which acts on other orbitals than our DFT code's, gave the d states 1 to 9 points more of the valence edge, in one made the lowest empty state another band's, and moved the d states' centre up by up to 0.4 eV and the anion's p down by up to 0.6 in the five where those were compared, while another choice of orbitals often changes a share by 10 to 60% of itself."}, "notes": ["Our DFT code projects the states on free atoms' orbitals, made orthogonal by Löwdin's method, and our own script averages over energy, so counts and shares are approximate.", "A shell's centre is the mean energy of the middle 80% of its filled states, over all its element's atoms, and its marks are the means around their 10% and 90% points. Its count includes its share of the bonds, so a formally empty shell has one too.", "Energies are from the valence-band top, and states are counted down to −17 eV. A shell may have gaps between its marks, so its centre is a mean and needn't be a level. Weight in a distant band can pull a mark far out, and the centre too.", "The U lowers the filled states of the shell that it acts on and raises the empty ones, so these figures depend on its size.", "The shares of the highest filled and the lowest empty state are means over any states that are degenerate with them. Those within 0.3 eV can differ, since a flatter band nearby can outweigh that state.", "The rest of the states lies in shells that aren't named, such as most elements' outer s, or in no orbital, as between the atoms. Most metals' empty p shells aren't projected on, so their neighbours' counts and shares take in part of that weight.", "These states are calculated without spin–orbit coupling, which would split Tl 6p.", "The remaining notes are on the crystal's structure and ground state.", "r²SCAN+U+rVV10 can choose the wrong magnetic order, or give one to a crystal that really has none."], "caution": "The crystal's structure or ground state is in some doubt; see the notes after the results.", "structure": {"cell": {"a": 10.818, "b": 9.017, "c": 8.213, "beta": 124.11}, "sites": [["Tl", "2a", 0, 0, 0], ["Tl", "4b", 0.0084, 0.2956, 0.5444], ["Mo", "2a", 0.5014, 0, 0.0356], ["Cl", "2a", 0.3285, 0, 0.1356], ["Cl", "2a", 0.6796, 0, 0.942], ["Cl", "2a", 0.9721, 0, 0.6279], ["Cl", "4b", 0.1388, 0.3069, 0.2635], ["Cl", "4b", 0.3549, 0.184, 0.7873]], "relaxed_in": "r²SCAN+U+rVV10 (U = 2.7 eV on Mo)", "starting_structure": "a calculated one from the Alexandria database"}, "values": {"filled_shells": {"Tl 6s": {"electrons_per_atom": 1.9, "centre_eV": -3.23, "lower_mark_eV": -5.0, "upper_mark_eV": -0.4}, "Tl 6p": {"electrons_per_atom": 0.8, "centre_eV": null, "lower_mark_eV": null, "upper_mark_eV": -1.0}, "Mo 4d": {"electrons_per_atom": 4.4, "centre_eV": null, "lower_mark_eV": null, "upper_mark_eV": -0.6}, "Cl 3p": {"electrons_per_atom": 5.4, "centre_eV": -2.38, "lower_mark_eV": -4.4, "upper_mark_eV": -0.9}}, "shares_within_0.3_eV_of_the_valence_band_top_percent": {"Cl 3p": 58, "Tl 6s": 24, "Mo 4d": 13, "Tl 6p": 3, "the rest": 1}, "shares_within_0.3_eV_of_the_conduction_band_bottom_percent": {"Mo 4d": 62, "Cl 3p": 31, "Tl 6p": 3, "Tl 6s": 2, "the rest": 2}, "shares_of_the_highest_filled_state_percent": {"Cl 3p": 52, "Tl 6s": 34, "Mo 4d": 9, "Tl 6p": 3, "the rest": 1}, "shares_of_the_lowest_empty_state_percent": {"Mo 4d": 67, "Cl 3p": 26, "Tl 6p": 5, "Tl 6s": 1, "the rest": 1}}, "ground_state": {"method": "r²SCAN+U+rVV10", "program": "our DFT code", "energy_above_hull_meV_per_atom": 81, "magnetic_order": "antiferromagnetic"}, "notes_on_the_results": {"notes": ["Part of Tl 6p lies far down, among the s bands, which pull its lower mark down to −14.8 eV, and can pull its centre too, which comes out at −4.88 eV, so neither is given as a value.", "Part of Mo 4d lies far down, among the s bands, which pull its lower mark down to −8.0 eV, and can pull its centre too, which comes out at −3.57 eV, so neither is given as a value.", "The remaining notes are on the crystal's structure and ground state.", "The crystal's relaxation moved far from the starting structure.", "The electrons with a U may settle in several states, and this is the lowest that a search found in this cell.", "The gap in r²SCAN+U+rVV10 may be too narrow, but a U on Mo or W can also open a gap in a crystal that is really a metal."]}, "run_times": {"this_property": ["Our DFT code, r²SCAN+U+rVV10 single point with density of states (22 atoms, 75 k-points, 256-point k-mesh for the density of states, spin-polarised): 4.0 min on 16 vCPUs (Intel Xeon)."]}}